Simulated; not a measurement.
{"formula": "ScTaO4", "space_group": "P2/c", "property": "point defect", "of": {"defect": "interstitial H"}, "method": {"name": "r²SCAN supercell at one k-point, searched from several starting structures in PBEsol, corrected for its size, and set against HSE06's band edges, with the energies of the states that are stable or nearly so from a larger supercell of 240 atoms", "program": "VASP 6.6.1, with our DFT code for the band edges and the permittivity, and pydefect 0.10.1 for the correction", "known_error": "Hydrogen's levels were 0.07 eV from measured ones on average in eight semiconductors, though in wide gaps it came out deep where a shallow state is also seen; formation energies were 0.5 eV off for Schottky and Frenkel pairs, nearly all in halides, and a like calculation of neutral oxygen vacancies was 0.8 eV off; those tests had no larger supercell."}, "notes": ["Charges from +1 to −3 were calculated, in a supercell of 96 atoms whose images lie 11.2 Å apart. There, at one mean-value k-point, away from Γ, VASP relaxed 27 defect structures with PBEsol, and then, with r²SCAN, the best at each charge that the defect held. A relaxation stops, often at its first step in the second functional, once it is predicted to gain under 4 meV more in the first or 8 meV in the second, and that gain is counted. One that runs out of steps may have up to 50 meV left. The size correction (after Kumagai and Oba) uses a static permittivity of 19 to 28 by axis.", "A charge more negative than −1 would be unusual for this defect, and isn't counted. Its last electrons may be trapped on the host's atoms beside it. Whether a charge more negative than −1 is stable isn't known, since that turns on an energy that this method can't give.", "Only its likeliest places were calculated, so a lower one may have been missed. Only the nearest neighbours are listed, so longer bonds may be left out. In such a compound of Ta, HSE06's gap may be too wide as well as too narrow, and the levels' depths err with it. The edges' error also passes into the formation energies of charged states, and of those with a shallow or localised carrier.", "The remaining notes are on the crystal's structure and ground state.", "In a wide-gap oxide of Ti, V, Nb, Ta, Mo or W, the gap in r²SCAN is typically 0 to 15% below the measured edge of absorption, by our tests."], "caution": "Some of these results are doubtful; see the notes after them.", "structure": {"cell": {"a": 4.806, "b": 5.69, "c": 5.111, "beta": 91.41}, "sites": [["Sc", "2e", 0, 0.177, 0.25], ["Ta", "2f", 0.5, 0.6777, 0.25], ["O", "4g", 0.2358, 0.1159, 0.5944], ["O", "4g", 0.2824, 0.3932, 0.0646]], "relaxed_in": "r²SCAN", "starting_structure": "a calculated one from the Materials Project"}, "values": {"host_band_gap_eV": 5.8, "stable_charges": [1, -1], "further_charges_may_be_stable": true, "transition_levels": [{"charges": "+1/-1", "above_valence_band_eV": 4.65, "below_conduction_band_eV": 1.15}], "formation_energy_with_fermi_level_at_valence_band_top_eV": {"+1": -2.36, "-1": 6.94}, "formation_energy_with_fermi_level_in_mid_gap_eV": 0.54, "growth_for_these_energies": {"favours_the_defect": "most", "chemical_potentials_from_elements_at_0_K_eV": {"H": -0.71}, "in_equilibrium_with": ["H₂ gas at 1000 K and 1 bar"]}}, "ground_state": {"method": "r²SCAN", "program": "our DFT code", "energy_above_hull_meV_per_atom": 0, "magnetic_order": "none"}, "notes_on_the_results": {"notes": ["Aligned by the mean electrostatic potential, HSE06's valence-band top lies 0.70 eV below r²SCAN's, and its conduction-band bottom 0.45 eV above r²SCAN's, whose gap is 4.65 eV with the supercell's settings. These values leave out spin–orbit coupling, which hardly changes the ground state's gap. Unless it is said below, a deep level stays put while those edges move, so its depth changes by that edge's shift.", "With r²SCAN, VASP also relaxed the states that are stable or nearly so in a larger supercell, of 240 atoms whose images lie 15.4 Å apart, and corrected them likewise. That changed their energies by −0.02 eV at +1, +0.01 eV at 0, −0.02 eV at −1, +0.05 eV at −2 and +0.07 eV at −3. The results include those changes, while the structures, the relaxation that follows a capture and any other state's energy are the first cell's. Counting from the valence-band top, the first cell alone gave (+1/−1) at 4.65 eV; (−1/−3) at 4.99 eV. Not all of that is settled.", "The level (+1/−1) takes more than one electron at once (negative U), and there the charge 0 lies 0.30 eV higher with its electron self-trapped (and its self-interaction taken out).", "At a charge of +1, it has 1 O at 1.02 Å. At a charge of −1, it has 1 Ta at 1.78 Å, 1 Sc at 1.99 Å and 2 O at 2.02 to 2.07 Å. At a charge of −3, it has 2 Ta at 1.83 to 2.21 Å, 2 O at 2.09 to 2.17 Å and 1 Sc at 2.22 Å.", "The following capture's numbers are only for information, and aren't settled, since the energy of one of its two charges isn't. At a charge of −3 the defect can capture a hole from the valence-band top, which frees 4.85 eV. The atoms then move, by 2.5 amu^½ Å in mass-weighted distance, and give 0.89 eV to phonons, so the emission peaks at 3.95 eV. Of that relaxation, 0.29 eV is the correction for the cell's size, mostly for the ions' polarisation beyond it. The motion and its forces are only those within the cell. By the forces that set off that motion, the phonons' mean energy is 63 meV, and so the Huang–Rhys factor is 14. That makes the band 0.56 eV wide at half its height in the cold, and 0.61 eV at 300 K. The two states' parabolas cross 4.4 eV up, which is the classical barrier to capture without light. Any error in HSE06's gap passes into these energies. This capture is at the level (−2/−3), 4.85 eV above the valence-band top and 0.95 eV below the conduction-band bottom. That isn't among the levels above, since the state at a charge of −2 misses being stable by 0.19 eV where it comes nearest. In that state, with one unpaired electron and 58% of the atoms' spin on two Ta, it has 2 Ta at 1.88 to 2.09 Å, 3 O at 2.07 to 2.21 Å and 1 Sc at 2.18 Å.", "These numbers aren't settled, and are only for information. With the Fermi level at the valence-band top, the formation energy came out at 12.17 eV at a charge of −2 and 17.02 eV at −3. Counted from the valence-band top, the runs put the level (−1/−3) at 5.04 eV.", "With the Fermi level at the valence-band top, the formation energy is 2.59 eV at a charge of 0. By these runs that charge is never stable.", "H₂ is taken as no richer than at 1000 K and 1 bar, and all else is at 0 K. Steam and hydrogen's other gaseous compounds are counted only as solids at 0 K, so in a crystal that hydrogen reduces easily the true formation energy is higher. With the Fermi level less than 2.36 eV above the valence-band top its energy is below zero, so it would form until it had pushed the Fermi level back.", "The remaining notes are on the crystal's structure and ground state.", "Learned potentials relaxed some other structures of this formula and put them higher, and DFT didn't calculate them, so one may still be lower."]}, "run_times": {"this_property": ["Our DFT code, r²SCAN single point (12 atoms, 72 k-points): 14 s on 4 vCPUs (AMD EPYC 7R43).", "Our DFT code, HSE06 single point with band energies (12 atoms, 40 k-points, bands at 13 k-points): 68 s on 16 vCPUs (AMD EPYC).", "Our DFT code, r²SCAN single point with band energies (12 atoms, 144 k-points, bands at 4 k-points): 10 s on 4 vCPUs (AMD EPYC).", "Our DFT code, r²SCAN DFPT Γ-point phonons, permittivity and Born charges with their ground state (12 atoms, 72 k-points, further k-points of its own for the field's response): 18 s on 16 vCPUs (AMD EPYC).", "pydefect, finite-size charge corrections, 41 runs: 2 to 8 s each on 4 vCPUs, summing to 2.0 min.", "Its runs, timed or not, include those on the perfect crystal, and any on an element, but not those behind its hull of competing phases."]}}